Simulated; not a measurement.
{"formula": "GaAl3P4", "space_group": "P-43m", "property": "a dopant's or impurity's charge states, levels and formation energy", "of": {"defect": "K on Ga's site"}, "series": ["Guests on Ga's site in GaAl3P4 (P-43m)", "K on Ga's site in different crystals"], "results": {"r²SCAN": {"method": {"name": "r²SCAN supercell at one k-point, searched from several starting structures in PBEsol, corrected for its size, and set against HSE06's band edges, with the energies of the states that are stable or nearly so from a larger supercell of 96 atoms", "program": "VASP 6.6.1 for the supercells and the alignment of the band edges, and our DFT code for the host's permittivities, gap in HSE06 and competing phases, with our own scripts for the search, the relaxations and the size correction", "known_error": "As it's run here, against 16 measured levels of s and p elements on a site (12 in Si or Ge), this method was 0.09 eV off on average, or 7% of the gap (34% at worst), where guessing mid-gap is 31% off. That passed our mark. It gave no value for 2 more. The tests of the method as it's run here weren't blind: the calculation, and our rules for which values count, were refined after results on those cases had been seen, though nothing was fitted to them. Localised holes have come out as much as 0.8 eV too deep, which for Zn in Ga₂O₃ was 108% of the measured depth. Formation energies were checked only for 8 interstitial 3d metals in Si, and were 0.43 eV (16%) from measured ones on average, and mostly too low.", "formation_energies": "They are VASP's, all raised by 0.01 eV, which is our DFT code's difference from it on single points at a charge of −2, each with its own elements. That is because VASP's PAW files here are lighter."}, "values": {"host_band_gap_in_HSE06_eV": 2.31, "stable_charges": [1, 0, -1, -2], "further_charges_may_be_stable": true, "transition_levels": [{"charges": "+1/0", "above_valence_band_eV": 0.6, "below_conduction_band_eV": 1.71}, {"charges": "0/-1", "above_valence_band_eV": null, "below_conduction_band_eV": null}, {"charges": "-1/-2", "rests_on": "the carrier's orbital in the distorted cell without it, which avoids self-interaction", "above_valence_band_eV": 1.47, "below_conduction_band_eV": 0.84, "kind": "hole localised at the defect"}], "formation_energy_with_fermi_level_at_valence_band_top_eV": {"+2": 3.84, "+1": 3.79, "0": 4.39, "-1": 5.38, "-2": 6.85}, "formation_energy_with_fermi_level_in_mid_gap_eV": 4.23, "growth_for_these_energies": {"favours_the_defect": "most", "chemical_potentials_from_elements_at_0_K_eV": {"K": -0.84, "Ga": -0.66}, "in_equilibrium_with": ["solid GaP from the Materials Project", "solid K₂P₃ from the Materials Project", "solid K₃Al₂P₃ (structure by analogy)", "solid AlP from the Materials Project"]}, "unpaired_electrons": {"+1": 3, "0": 2, "-1": 1, "-2": 0}, "capture_of_a_carrier": {"charge_before": -1, "captures": "electron", "zero_phonon_line_eV": 0.84, "relaxation_energy_eV": 0.19, "mean_phonon_energy_meV": 42, "huang_rhys_factor": 4.7, "classical_barrier_to_nonradiative_capture_eV": 0.54, "emission_peak_if_radiative_eV": 0.65, "emission_width_at_300_K_eV": 0.26}}, "bader_charges": {"method": "Bader's partition of r²SCAN's density in our DFT code, on VASP's structures and spins, in units of e. They are usually much smaller than formal charges.", "by_the_cell's_charge": {"+1": {"guest": 0.75, "atom_that_it_replaces": 0.93, "nearest_neighbours": [{"element": "P", "count": 4, "mean_charge": -1.76, "in_the_perfect_crystal": -1.89}]}, "0": {"guest": 0.74, "atom_that_it_replaces": 0.93, "nearest_neighbours": [{"element": "P", "count": 4, "mean_charge": -1.89, "in_the_perfect_crystal": -1.89}]}, "−2": {"guest": 0.71, "atom_that_it_replaces": 0.93, "nearest_neighbours": [{"element": "P", "count": 4, "mean_charge": -2.16, "in_the_perfect_crystal": -1.89}]}}}, "second_code": {"method": "Our DFT code repeated the stable states in r²SCAN as single points on VASP's structures and spins, with its own PAW files and its own energies of the elements. It then searched each for a lower electronic state, with the spin free and the atoms held. The structures, the band edges, any change in a larger supercell and any hydrogen-like estimate are taken from the first calculation, so those aren't checked. For a localised carrier only the closed shell at its structure was repeated, since its energy is taken from that.", "levels_above_valence_band": {"(+1/0)": {"VASP_eV": 0.6, "dft_eV": 0.58, "difference_as_percent_of_the_gap": -0.7}, "(−1/−2)": {"VASP_eV": 1.47, "dft_eV": 1.46, "difference_as_percent_of_the_gap": -0.5}}, "formation_energy_from_the_elements_in_mid_gap": {"VASP_eV": 4.04, "dft_eV": 4.05, "difference_as_percent": 0.3}, "search_by_charge": {"+1": "It found no state more than 0.05 eV lower.", "0": "It found no state more than 0.05 eV lower.", "−2": "It found no state more than 0.05 eV lower."}}}, "HSE06": {"method": {"name": "HSE06 supercell at one k-point, with the atoms relaxed from where r²SCAN left them after a search in PBEsol, and corrected for its size, with r²SCAN's changes of energy in a larger supercell of 96 atoms", "program": "Our DFT code, after the semilocal runs in VASP 6.6.1, with our own scripts for the search, the relaxations and the size correction", "known_error": "As it's run here, against 18 measured levels of s and p elements on a site (13 in Si or Ge), this method was 0.08 eV off on average, or 9% of the gap (36% at worst), and mostly too high, where guessing mid-gap is 32% off. That passed our mark. The tests of the method as it's run here weren't blind: the calculation, and our rules for which values count, were refined after results on those cases had been seen, though nothing was fitted to them. It usually binds a localised hole less deeply than the study in r²SCAN does."}, "values": {"host_band_gap_eV": 2.31, "stable_charges": [1, 0, -1, -2], "further_charges_may_be_stable": true, "transition_levels": [{"charges": "+1/0", "above_valence_band_eV": 0.55, "below_conduction_band_eV": 1.75}, {"charges": "0/-1", "above_valence_band_eV": 0.95, "below_conduction_band_eV": 1.36}, {"charges": "-1/-2", "above_valence_band_eV": 1.34, "below_conduction_band_eV": 0.96}], "capture_of_a_carrier": {"charge_before": -1, "captures": "electron", "zero_phonon_line_eV": 0.96, "relaxation_energy_eV": 0.19, "mean_phonon_energy_meV": 42, "huang_rhys_factor": 4.6, "classical_barrier_to_nonradiative_capture_eV": 0.76, "emission_peak_if_radiative_eV": 0.77, "emission_width_at_300_K_eV": 0.26}}}, "DD-RSH-CAM": {"method": {"name": "DD-RSH-CAM supercell at one k-point, with the atoms relaxed from where r²SCAN left them after a search in PBEsol, and corrected for its size, with r²SCAN's changes of energy in a larger supercell of 96 atoms", "program": "Our DFT code, after the semilocal runs in VASP 6.6.1, with our own scripts for the search, the relaxations and the size correction", "known_error": "As it's run here, against 16 measured levels of s and p elements on a site (13 in Si or Ge), this method was 0.10 eV off on average, or 10% of the gap (42% at worst), and mostly too high, where guessing mid-gap is 31% off. That passed our mark. It gave no value for 2 more. The tests of the method as it's run here weren't blind: the calculation, and our rules for which values count, were refined after results on those cases had been seen, though nothing was fitted to them. Localised holes have come out over 1 eV too deep, which for Li in MgO is over 150% of the measured depth."}, "values": {"host_band_gap_eV": 2.46, "stable_charges": [1, 0, -1, -2], "further_charges_may_be_stable": true, "transition_levels": [{"charges": "+1/0", "above_valence_band_eV": 0.67, "below_conduction_band_eV": 1.8}, {"charges": "0/-1", "above_valence_band_eV": 1.08, "below_conduction_band_eV": 1.38}, {"charges": "-1/-2", "above_valence_band_eV": 1.48, "below_conduction_band_eV": 0.98}], "capture_of_a_carrier": {"charge_before": 0, "captures": "electron", "zero_phonon_line_eV": 1.38, "relaxation_energy_eV": 0.22, "mean_phonon_energy_meV": 28, "huang_rhys_factor": null, "classical_barrier_to_nonradiative_capture_eV": 1.54, "emission_peak_if_radiative_eV": 1.16, "emission_width_at_300_K_eV": 0.26}}}}, "agreement": "The functionals r²SCAN, HSE06 and DD-RSH-CAM agree that this defect can turn positive (a donor level) or negative (an acceptor level), and that it is stable at a charge of +1, 0, −1 and −2. A level counts here however deep it is, and needn't dope the crystal. Further charges may be stable in each. Of the levels that can be compared, (−1/−2) differs most: r²SCAN, HSE06 and DD-RSH-CAM put it 64%, 58% and 60% of the way up their gaps, and differ by 6% of the gap. Levels that aren't settled in r²SCAN are left out of this comparison, and may differ more. These results aren't independent: the hybrids start from r²SCAN's structures and spins, or from each other's, and try no other charge, and r²SCAN takes HSE06's band edges. At a charge of +1 their spins differ, with a net moment of 3 μB in r²SCAN, 1 μB in HSE06 and 1 μB in DD-RSH-CAM.", "formation_energy_from_the_elements_in_mid_gap": {"about": "The guest comes from its element at 0 K, and any atom that it replaces returns to its own, so no compound limits their chemical potentials. The Fermi level is in the middle of HSE06's gap, and each method has its own lowest charge there. The elements have r²SCAN's structures and magnetic orders in each method, but for weak moments and moves worth under 0.05 eV, and any change that r²SCAN found in a larger supercell is added in each. Unless it's noted otherwise, the r²SCAN and rev-vdW-DF2 values are VASP's, shifted by our DFT code's difference from it on single points in r²SCAN. The HSE06 value comes from the same code and supercells as its levels, with no dispersion forces. The rev-vdW-DF2 value comes from single points in VASP on r²SCAN's structures and spins, at each charge within 0.5 eV of the lowest in r²SCAN. HSE06's and rev-vdW-DF2's formation energies haven't been checked against measurements.", "r²SCAN": {"program": "VASP, shifted towards our DFT code", "charge": -1, "energy_eV": 4.05}, "HSE06": {"program": "our DFT code", "charge": -1, "energy_eV": 4.37, "by_charge_with_fermi_level_at_valence_band_top_eV": {"+1": 4.02, "0": 4.57, "−1": 5.52, "−2": 6.86}}, "rev-vdW-DF2": {"no_value": "In r²SCAN the state in mid-gap has a localised carrier that this functional isn't expected to hold, so it wasn't run."}, "agreement": {"on_the_sign": "they agree", "spread_eV": 0.32, "spread_as_percent_of_the_mean_size": 8}}, "explaining_quantities": {"about": "These are for the first supercell, and the charges that came out stable, except those whose energy is only an estimate. Each functional relaxes from the last one's structure, and stops once it's predicted to gain under 8 meV more (16 in r²SCAN, after its first step), so distances may be a few hundredths of an Å off its own minimum, or still the last one's. One k-point can split bonds that should be equal, by as much as 6% for a soft centre in a narrow gap, and so a splitting of that size doesn't show a real distortion. A guest's move off its site may be false too. Orbitals are Kohn–Sham ones at the supercell's one k-point, which misses the band edges, and count from that functional's own valence-band top with no correction for the cell's charge, so they aren't transition levels. The nearest atoms needn't all be bonded.", "host_band_edges_on_r²SCAN's_structure_with_the_mean_potentials_aligned": {"r²SCAN": {"valence_band_top_eV": 0.0, "conduction_band_bottom_eV": 1.94}, "HSE06": {"valence_band_top_eV": -0.29, "conduction_band_bottom_eV": 2.02}}, "host_static_permittivity_in_r²SCAN_principal_values": [10.0, 10.0, 10.0], "r²SCAN": {"moments_and_shares": "within VASP's atomic spheres", "nearest_atoms_of_the_replaced_atom_Å": {"P": [2.37, 2.37, 2.37, 2.37]}, "by_charge": {"+1": {"nearest_atoms_Å": {"P": [2.86, 2.86, 2.88, 2.99], "Al": [3.51, 3.53, 3.55]}, "guest_off_its_site_Å": 0.61, "largest_move_of_a_host_atom_Å": 0.68, "the_cell's_moment_μB": 3, "moment_on_the_guest_μB": 0.12, "highest_filled_orbital": {"eV": -0.25, "percent_on_the_guest": 5}, "lowest_empty_orbital": {"eV": 0.46, "percent_on_the_guest": 16}}, "0": {"nearest_atoms_Å": {"P": [2.8, 2.81, 2.91, 2.93]}, "guest_off_its_site_Å": 0.62, "largest_move_of_a_host_atom_Å": 0.75, "the_cell's_moment_μB": 2, "moment_on_the_guest_μB": 0.08, "highest_filled_orbital": {"eV": 0.13, "percent_on_the_guest": 6}, "lowest_empty_orbital": {"eV": 0.75, "percent_on_the_guest": 12}}, "-1": {"nearest_atoms_Å": {"P": [2.76, 2.84, 2.85, 2.85]}, "guest_off_its_site_Å": 0.45, "largest_move_of_a_host_atom_Å": 0.84, "percent_of_the_trapped_carrier_on_the_guest": 9}, "-2": {"nearest_atoms_Å": {"P": [2.8, 2.82, 2.86, 2.87]}, "guest_off_its_site_Å": 0.39, "largest_move_of_a_host_atom_Å": 0.78, "the_cell's_moment_μB": 0, "highest_filled_orbital": {"eV": 0.65, "percent_on_the_guest": 8}, "lowest_empty_orbital": {"eV": 2.49, "percent_on_the_guest": 1}}}}, "HSE06": {"moments_and_shares": "Hirshfeld's and Voronoi's, in our DFT code", "nearest_atoms_of_the_replaced_atom_Å": {"P": [2.37, 2.37, 2.37, 2.37]}, "by_charge": {"+1": {"nearest_atoms_Å": {"P": [2.87, 2.87, 2.88, 2.96], "Al": [3.51, 3.53, 3.54]}, "guest_off_its_site_Å": 0.61, "largest_move_of_a_host_atom_Å": 0.67, "the_cell's_moment_μB": 1, "moment_on_the_guest_μB": 0.06, "highest_filled_orbital": {"eV": -0.3, "percent_on_the_guest": 4}, "lowest_empty_orbital": {"eV": 1.04, "percent_on_the_guest": 7}}, "0": {"nearest_atoms_Å": {"P": [2.81, 2.81, 2.88, 2.89]}, "guest_off_its_site_Å": 0.61, "largest_move_of_a_host_atom_Å": 0.75, "the_cell's_moment_μB": 2, "moment_on_the_guest_μB": 0.12, "highest_filled_orbital": {"eV": 0.05, "percent_on_the_guest": 5}, "lowest_empty_orbital": {"eV": 1.16, "percent_on_the_guest": 7}}, "-1": {"nearest_atoms_Å": {"P": [2.75, 2.84, 2.84, 2.84]}, "guest_off_its_site_Å": 0.47, "largest_move_of_a_host_atom_Å": 0.86, "the_cell's_moment_μB": 1, "moment_on_the_guest_μB": 0.06, "highest_filled_orbital": {"eV": 0.36, "percent_on_the_guest": 5}, "lowest_empty_orbital": {"eV": 1.25, "percent_on_the_guest": 6}}, "-2": {"nearest_atoms_Å": {"P": [2.81, 2.81, 2.83, 2.84]}, "guest_off_its_site_Å": 0.34, "largest_move_of_a_host_atom_Å": 0.76, "the_cell's_moment_μB": 0, "highest_filled_orbital": {"eV": 0.59, "percent_on_the_guest": 5}, "lowest_empty_orbital": {"eV": 2.88, "percent_on_the_guest": 1}}}}, "DD-RSH-CAM": {"moments_and_shares": "Hirshfeld's and Voronoi's, in our DFT code", "nearest_atoms_of_the_replaced_atom_Å": {"P": [2.38, 2.38, 2.38, 2.38]}, "by_charge": {"+1": {"nearest_atoms_Å": {"P": [2.86, 2.87, 2.88, 2.98], "Al": [3.5, 3.52, 3.53]}, "guest_off_its_site_Å": 0.62, "largest_move_of_a_host_atom_Å": 0.65, "the_cell's_moment_μB": 1, "moment_on_the_guest_μB": 0.06, "highest_filled_orbital": {"eV": -0.28, "percent_on_the_guest": 4}, "lowest_empty_orbital": {"eV": 1.26, "percent_on_the_guest": 7}}, "0": {"nearest_atoms_Å": {"P": [2.8, 2.81, 2.87, 2.88]}, "guest_off_its_site_Å": 0.61, "largest_move_of_a_host_atom_Å": 0.73, "the_cell's_moment_μB": 2, "moment_on_the_guest_μB": 0.12, "highest_filled_orbital": {"eV": 0.06, "percent_on_the_guest": 5}, "lowest_empty_orbital": {"eV": 1.36, "percent_on_the_guest": 7}}, "-1": {"nearest_atoms_Å": {"P": [2.74, 2.82, 2.83, 2.83]}, "guest_off_its_site_Å": 0.48, "largest_move_of_a_host_atom_Å": 0.84, "the_cell's_moment_μB": 1, "moment_on_the_guest_μB": 0.06, "highest_filled_orbital": {"eV": 0.38, "percent_on_the_guest": 5}, "lowest_empty_orbital": {"eV": 1.47, "percent_on_the_guest": 6}}, "-2": {"nearest_atoms_Å": {"P": [2.8, 2.81, 2.83, 2.84]}, "guest_off_its_site_Å": 0.36, "largest_move_of_a_host_atom_Å": 0.75, "the_cell's_moment_μB": 0, "highest_filled_orbital": {"eV": 0.63, "percent_on_the_guest": 5}, "lowest_empty_orbital": {"eV": 3.04, "percent_on_the_guest": 1}}}}}, "structure": {"host": {"relaxed_in": "r²SCAN", "relaxed_by": "our DFT code", "cell": {"a": 5.473}, "sites": [["Ga", "1a", 0, 0, 0], ["Al", "3c", 0, 0.5, 0.5], ["P", "4e", 0.2502, 0.2502, 0.2502]], "starting_structure": "an ordered model of a disordered alloy, made by putting other elements into a structure from the Materials Project or the Crystallography Open Database and relaxing it with the learned potential PET-OMat"}, "defect_in_r²SCAN": {"supercell_vectors_Å": [[-5.473, -5.473, 5.473], [-5.473, 5.473, 5.473], [-5.473, 0.0, -10.945]], "the_16_nearest_atoms_from_the_guest_by_charge_Å": {"+1": [["P", 1.34, -2.1, -1.4], ["P", 1.34, 1.41, 2.1], ["P", -2.13, 1.38, -1.37], ["P", -1.76, -1.71, 1.71], ["Al", 2.45, -0.32, -2.49], ["Al", 2.45, 2.53, 0.33], ["Al", -0.38, 2.52, -2.48], ["P", 3.7, 1.03, -1.0], ["P", 0.97, 1.03, -3.73], ["Al", 2.41, -3.16, 0.39], ["Al", 2.41, -0.36, 3.19], ["Al", -0.46, -3.16, -2.47], ["P", 0.98, 3.79, -1.03], ["Al", -0.43, 2.5, 3.17], ["Al", -3.23, -0.37, -2.46], ["Al", -3.23, 2.49, 0.37]], "0": [["P", 1.78, 1.15, 1.84], ["P", -1.84, 1.14, -1.8], ["P", 1.41, -2.1, -1.43], ["P", -1.46, -2.09, 1.45], ["Al", 2.82, 2.2, 0.0], ["Al", 0.0, 2.2, -2.83], ["Al", -0.06, 2.2, 2.87], ["Al", -2.89, 2.19, 0.03], ["Al", 2.71, -0.71, -2.71], ["P", 1.32, 3.45, -1.33], ["Al", -2.77, -0.71, 2.73], ["P", -1.37, 3.45, 1.35], ["Al", 2.79, -0.7, 2.85], ["Al", -2.85, -0.7, -2.82], ["Al", 2.69, -3.39, -0.03], ["P", 4.06, 0.71, -1.33]], "-1": [["P", 1.59, 1.6, 1.58], ["P", -1.78, 1.26, -1.81], ["P", -1.79, -1.82, 1.25], ["P", 1.25, -1.82, -1.81], ["Al", 2.58, -0.28, 2.58], ["Al", -0.29, 2.61, 2.57], ["Al", 2.59, 2.6, -0.3], ["Al", -3.03, -0.31, 2.45], ["Al", 2.48, -0.31, -3.02], ["Al", -3.02, 2.5, -0.32], ["Al", 2.49, -3.03, -0.33], ["Al", -0.31, -3.04, 2.48], ["Al", -0.3, 2.5, -3.04], ["P", -1.6, 1.07, 3.79], ["Al", -3.01, -0.23, -3.04], ["P", 3.84, 1.06, -1.59]], "-2": [["P", -1.69, 1.49, -1.65], ["P", 1.75, 1.28, 1.8], ["P", 1.66, -1.9, -1.35], ["P", -1.37, -1.88, 1.68], ["Al", 0.11, 2.5, -2.64], ["Al", -2.68, 2.49, 0.15], ["Al", -2.67, -0.31, -2.64], ["Al", 2.9, 2.46, 0.22], ["Al", 0.16, 2.46, 2.95], ["Al", 2.89, -0.38, -2.56], ["Al", -2.63, -0.39, 2.89], ["Al", 0.17, -3.11, -2.6], ["Al", -2.62, -3.11, 0.22], ["Al", 2.9, -0.31, 2.96], ["P", 1.48, 3.77, -1.18], ["P", -1.21, 3.78, 1.51]]}}}, "notes": {"on all the methods": ["Charges from +3 to −2 were calculated, in a supercell of 48 atoms whose images lie 9.5 Å apart. There, at one mean-value k-point, away from Γ, VASP relaxed 105 defect structures with PBEsol, and then, with r²SCAN, the best at each charge that the defect held. A relaxation stops, often at its first step in the second functional, once it is predicted to gain under 4 meV more in the first or 8 meV in the second (16 after its first step), and that gain is counted. One that runs out of steps may have up to 50 meV left. The size correction (after Kumagai and Oba) uses a static permittivity of 10.0. Of the structures in PBEsol, 64 began from random distortions, at charges of +3, +2, +1, 0, −1 and −2, and ten of these came to no usable end. Where PBEsol left other forms near the best there, the lowest few were relaxed in r²SCAN too. Last, ten in PBEsol began from the best structure of a nearby charge. That stage found no clearly lower state that is counted. Since the first supercell's size can decide between close structures, seven more of them, at charges of 0, −1 and −2, were relaxed in r²SCAN in a larger one too. No clearly lower state came of that.", "At a charge of +3 the search's last stage found a form 0.9 eV lower in PBEsol. It isn't counted, since it moved atoms too far out for this cell, may have distorted the crystal as a whole, or didn't settle in r²SCAN, so such a state isn't ruled out, and the energy and levels at that charge may be off by as much.", "The search was cut short on the side of more positive charges, so one that isn't counted may be stable near the valence band.", "Only the nearest neighbours are listed, so longer bonds may be left out.", "Every value leaves out spin–orbit coupling, which in r²SCAN narrows the host's gap by 0.02 eV (1%).", "The host was relaxed with its symmetry kept. On a coarser k-mesh that both codes took, VASP's gap with the supercell's PAW files differs from our DFT code's in HSE06 by +0.003 eV (+0.1%), and in DD-RSH-CAM by +0.009 eV (+0.4%).", "DD-RSH-CAM's share of exact exchange comes from the electronic permittivity in r²SCAN, and wasn't made self-consistent. Fitted to the screening in the random-phase approximation on r²SCAN's bands, its inverse range is 1.24 Å⁻¹.", "The search can still miss a lower structure. In 91 settled defects of a random sample, twelve further random starting structures at each charge that they held lowered the least energy at some Fermi level by over 0.1 eV in 11, in r²SCAN's first supercell. The median of those falls was 0.4 eV (17% of the gap), and the largest 1.9 eV. Counting unstable charges too, 27 of 424 states fell by over 0.1 eV. This record's values include no such further random structures.", "To scale any error here, 0.1 eV is 4.3% of this crystal's gap in HSE06. The tests and other runs of ours that the methods' notes cite mostly used earlier builds of the programs."], "on r²SCAN": ["Aligned by the mean electrostatic potential, HSE06's valence-band top lies 0.29 eV below r²SCAN's, and its conduction-band bottom 0.08 eV above r²SCAN's, whose gap is 1.94 eV with the supercell's settings. Unless it is said below, a deep level stays put while those edges move, so its depth changes by that edge's shift.", "With r²SCAN, VASP also relaxed the states that are stable or nearly so in a larger supercell, of 96 atoms whose images lie 13.4 Å apart, and corrected them likewise. That changed their energies by −0.02 eV at +3, −0.14 eV at +2, −0.04 eV at +1, +0.11 eV at 0, +0.12 eV at −1, +0.13 eV at −1 with the hole trapped and +0.19 eV at −2. The results include those changes, while the structures and the relaxation that follows a capture are the first cell's. Any other charge takes the change of the nearest one that was repeated without a trapped carrier. Counting from the valence-band top, the first cell alone gave (+1/0) at 0.44 eV; (0/−1) unsettled at 0.98 eV; (−1/−2) at 1.40 eV. A still larger cell might move (+1/0) and the formation energy by up to as much again, either way.", "The level (0/−1) isn't settled, since if the localised hole comes out too deep, it comes out too near the valence band. The crossing (0/−2) doesn't depend on that, and lies 1.23 eV above the valence-band top. At the level (−1/−2) the hole is localised on a single P (one with 3 Al and 1 K neighbours). Its energy is taken from the orbital that it empties, in the distorted cell with that orbital filled, since r²SCAN would spread it out, and moves with the valence-band top from r²SCAN to HSE06.", "At a charge of −2, it has 4 P at 2.80 to 2.87 Å, where Ga had 4 P at 2.37 Å, and lies 0.4 Å off the site, and one P atom has moved 0.8 Å away from the defect's site. At a charge of 0, with two unpaired electrons and 59% of the atoms' spin on two P, it has 4 P at 2.80 to 2.93 Å, where Ga had 4 P at 2.37 Å, and lies 0.6 Å off the site, and 2 P atoms have moved 0.7 Å away from the defect's site. At a charge of +1, with three unpaired electrons and 60% of the atoms' spin on three P, it has 4 P at 2.86 to 2.99 Å, where Ga had 4 P at 2.37 Å, and lies 0.6 Å off the site. At a charge of −1 the defect has the localised hole. 51% of its orbital is on one P, with 9% on one K nearby. The P's 3 bonds to Al, of 2.28 Å, lengthen by 0.07 Å, and its bond to K, of 2.82 Å, shortens by 0.06 Å. The P moves 0.29 Å relative to those neighbours.", "These energies put the crystal 3 meV per atom above its competing phases of other formulas, which is within the functional's error, so it is taken as level with them, which narrows the chemical potentials' range or fixes them.", "At a charge of −1 the defect can capture an electron from the conduction-band bottom, which frees 0.84 eV. The atoms then move, by 1.9 amu^½ Å in mass-weighted distance, and give 0.19 eV to phonons, so the emission peaks at 0.65 eV. Of that relaxation, 0.06 eV is the correction for the cell's size, mostly for the ions' polarisation beyond it. The motion and its forces are only those within the cell. By the forces that set off that motion, the phonons' mean energy is 42 meV, and so the Huang–Rhys factor is 4.7. That makes the band 0.21 eV wide at half its height in the cold, and 0.26 eV at 300 K. The two states' parabolas cross 0.54 eV up, which is the classical barrier to capture without light. Any error in HSE06's gap passes into these energies. Stiff modes rule the phonons' mean energy, so the Huang–Rhys factor is a lower bound. In our tests of an earlier version of this method in GaN, emission peaks were 0.15 to 0.9 eV too low, or 4 to 26% of its gap.", "At a charge of +3 a lower form was found that couldn't be counted, and it may be stable.", "These numbers aren't settled, and are only for information. With the Fermi level at the valence-band top, the formation energy came out at 3.98 eV at a charge of +3. Counted from the valence-band top, the runs put the level (0/−1) at 0.99 eV.", "The supercell's shape and volume were held, and the strain around this K reaches its images, so the formation energies may be too high or too low.", "The charge −1 is stable by only 0.24 eV, which is within this method's error, so it may not be stable at all.", "The chemical potentials rest on energies at 0 K in r²SCAN, by our DFT code, of the elements, the host and any competing phases, each relaxed within its symmetry and searched for lower magnetic states in small cells. Those phases were picked from lists of known and predicted crystals by earlier calculations and learned potentials' estimates, so one may have been missed. Unmeasured cells that seem to be only the host with a little of the guest weren't counted.", "The potentials depend on a compound of which our lists have no measured structure. If it isn't really so stable, the defect would usually cost less."], "on HSE06": ["Our DFT code then relaxed the perfect cell and nine of the defect's structures in HSE06, on the same lattice. The perfect cell's atoms hardly moved. The valence-band top and the gap of 2.31 eV are HSE06's by our DFT code for the crystal's own cell, whose atoms were relaxed likewise, but on a k-mesh and with its symmetry kept. That hardly changed the gap.", "This hybrid lacks a form that a semilocal search found. At a charge of +3 a lower form was found that couldn't be counted, so its energy and levels aren't settled.", "At each structure's end our DFT code searched for a lower electronic state, with the net spin free. The atoms were held in that search, so it can miss a state that is lower only once they have moved. At a charge of +2 it found a state 0.07 eV lower, with a net moment of 0.0 μB, which isn't counted, since the host's atoms take moments in it. At a charge of +1 the state that counts is that search's, with one unpaired electron, and lies 0.03 eV below the state with three unpaired electrons from which the search began, which is part of its gain on relaxing.", "With r²SCAN, VASP also relaxed the states that are stable or nearly so in a larger supercell, of 96 atoms whose images lie 13.4 Å apart, and corrected them likewise. That changed their energies by −0.02 eV at +3, −0.14 eV at +2, −0.04 eV at +1, +0.11 eV at 0, +0.13 eV at −1 and +0.19 eV at −2. HSE06 wasn't run in that cell, and its energies at those charges are given the same changes. A still larger cell might move a level by up to as much again, either way. Any other charge takes the change of the nearest one that was repeated without a trapped carrier. Where its own hole is spread and not trapped, that state takes the change of the one without it.", "As the Fermi level rises through the gap, the defect's charge goes from +1 to 0, then −1, then −2. (+1/0) lies 0.55 eV above the valence-band top and 1.75 eV below the conduction-band bottom. (0/−1) lies 0.95 eV above the valence-band top and 1.36 eV below the conduction-band bottom. (−1/−2) lies 1.34 eV above the valence-band top and 0.96 eV below the conduction-band bottom.", "Counting from the valence-band top, the study from r²SCAN's energies, in the same gap, has (+1/0) at 0.60 eV; (0/−1) unsettled at 0.99 eV; (−1/−2) at 1.47 eV. That study's energy at a charge of −1 isn't plain r²SCAN's, whose self-interaction tends to spread a carrier. The trapped hole's energy is taken from its orbital, as calculated in the same structure without that carrier.", "At a charge of −2, it has 4 P at 2.81 to 2.84 Å, where Ga had 4 P at 2.37 Å, and lies 0.3 Å off the site, and one P atom has moved 0.8 Å away from the defect's site. At a charge of −1, with one unpaired electron and 54% of the atoms' spin on one P, it has 4 P at 2.75 to 2.84 Å, where Ga had 4 P at 2.37 Å, and lies 0.5 Å off the site, and one P atom has moved 0.9 Å away from the defect's site. At a charge of 0, with two unpaired electrons and 57% of the atoms' spin on two P, it has 4 P at 2.81 to 2.89 Å, where Ga had 4 P at 2.37 Å, and lies 0.6 Å off the site, and 2 P atoms have moved 0.7 Å away from the defect's site. At a charge of +1, with one unpaired electron and 69% of the atoms' spin on three P, it has 4 P at 2.87 to 2.96 Å, where Ga had 4 P at 2.37 Å, and lies 0.6 Å off the site.", "The defect's own relaxation in HSE06 gained 0.04 eV at +3, 0.01 eV at +2, 0.04 eV at +1, 0.01 eV at 0, 0.01 eV at −1 and 0.01 eV at −2. With self-interaction taken out, the study in r²SCAN traps a hole 1.47 eV from the valence-band top, at a charge of −1. Methods can differ by half an eV or more on such a carrier, even on one structure.", "At a charge of −1 the defect can capture an electron from the conduction-band bottom, which frees 0.96 eV. The atoms then move, by 2.0 amu^½ Å in mass-weighted distance, and give 0.19 eV to phonons, so the emission peaks at 0.77 eV. Of that relaxation, 0.03 eV is the correction for the cell's size, mostly for the ions' polarisation beyond it. The motion and its forces are only those within the cell. By the forces that set off that motion, the phonons' mean energy is 42 meV, and so the Huang–Rhys factor is 4.6. That makes the band 0.21 eV wide at half its height in the cold, and 0.26 eV at 300 K. The two states' parabolas cross 0.76 eV up, which is the classical barrier to capture without light. Any error in HSE06's gap passes into these energies. Stiff modes rule the phonons' mean energy, so the Huang–Rhys factor is a lower bound. This hybrid's light, as it's calculated here, wasn't checked against measurement.", "The search can miss holes that are trapped on separate anions, and the hybrid was given a further start for them only where its notes say so, on one choice of atoms. So a state with several holes may lie lower than any here, by some tenths of an eV or more, which would move or add levels on the valence band's side."], "on DD-RSH-CAM": ["Our DFT code then relaxed the perfect cell and nine of the defect's structures in DD-RSH-CAM, on the same lattice. The perfect cell's atoms moved by up to 0.01 Å, which gained 0.01 eV, and the defect's structures were given the same moves beforehand. The valence-band top and the gap of 2.46 eV are DD-RSH-CAM's by our DFT code for the crystal's own cell, whose atoms were relaxed likewise, but on a k-mesh and with its symmetry kept. That widened the gap by 0.01 eV. DD-RSH-CAM's share of exact exchange falls from 100% at short range to 13% at long range, which is the inverse of the crystal's electronic permittivity, and is half way between at 0.4 Å.", "This hybrid lacks a form that a semilocal search found. At a charge of +3 a lower form was found that couldn't be counted, so its energy and levels aren't settled.", "At each structure's end our DFT code searched for a lower electronic state, with the net spin free. The atoms were held in that search, so it can miss a state that is lower only once they have moved. At a charge of +2 it found a state 0.08 eV lower, with a net moment of 0.0 μB, which isn't counted, since the host's atoms take moments in it. At a charge of +1 the state that counts is that search's, with one unpaired electron, and lies 0.03 eV below the state with three unpaired electrons from which the search began, which is part of its gain on relaxing.", "With r²SCAN, VASP also relaxed the states that are stable or nearly so in a larger supercell, of 96 atoms whose images lie 13.4 Å apart, and corrected them likewise. That changed their energies by −0.02 eV at +3, −0.14 eV at +2, −0.04 eV at +1, +0.11 eV at 0, +0.13 eV at −1 and +0.19 eV at −2. DD-RSH-CAM wasn't run in that cell, and its energies at those charges are given the same changes. A still larger cell might move a level by up to as much again, either way. Any other charge takes the change of the nearest one that was repeated without a trapped carrier. Where its own hole is spread and not trapped, that state takes the change of the one without it.", "As the Fermi level rises through the gap, the defect's charge goes from +1 to 0, then −1, then −2. (+1/0) lies 0.67 eV above the valence-band top and 1.80 eV below the conduction-band bottom. (0/−1) lies 1.08 eV above the valence-band top and 1.38 eV below the conduction-band bottom. (−1/−2) lies 1.48 eV above the valence-band top and 0.98 eV below the conduction-band bottom.", "Counting from the valence-band top, the study from r²SCAN's energies, in HSE06's gap of 2.3 eV, has (+1/0) at 0.60 eV; (0/−1) unsettled at 0.99 eV; (−1/−2) at 1.47 eV. That puts (+1/0) 1.71 eV and (−1/−2) 0.84 eV below HSE06's conduction-band bottom. That study's energy at a charge of −1 isn't plain r²SCAN's, whose self-interaction tends to spread a carrier. The trapped hole's energy is taken from its orbital, as calculated in the same structure without that carrier.", "At a charge of −2, it has 4 P at 2.80 to 2.84 Å, where Ga had 4 P at 2.38 Å, and lies 0.4 Å off the site, and one P atom has moved 0.7 Å away from the defect's site. At a charge of −1, with one unpaired electron and 54% of the atoms' spin on one P, it has 4 P at 2.74 to 2.83 Å, where Ga had 4 P at 2.38 Å, and lies 0.5 Å off the site, and one P atom has moved 0.8 Å away from the defect's site. At a charge of 0, with two unpaired electrons and 57% of the atoms' spin on two P, it has 4 P at 2.80 to 2.88 Å, where Ga had 4 P at 2.38 Å, and lies 0.6 Å off the site, and 2 P atoms have moved 0.7 Å away from the defect's site. At a charge of +1, with one unpaired electron and 68% of the atoms' spin on three P, it has 4 P at 2.86 to 2.98 Å, where Ga had 4 P at 2.38 Å, and lies 0.6 Å off the site.", "The defect's own relaxation in DD-RSH-CAM gained 0.03 eV at +3, 0.01 eV at +2, 0.04 eV at +1, 0.01 eV at 0, 0.01 eV at −1 and 0.01 eV at −2. With self-interaction taken out, the study in r²SCAN traps a hole 1.47 eV from the valence-band top, at a charge of −1. Methods can differ by half an eV or more on such a carrier, even on one structure.", "At a charge of 0 the defect can capture an electron from the conduction-band bottom, which frees 1.38 eV. The atoms then move, by 4.7 amu^½ Å in mass-weighted distance, and give 0.22 eV to phonons, so the emission peaks at 1.16 eV. Of that relaxation, 0.02 eV is the correction for the cell's size, mostly for the ions' polarisation beyond it. The motion and its forces are only those within the cell. By the forces that set off that motion, the phonons' mean energy is 28 meV. That makes the band 0.18 eV wide at half its height in the cold, and 0.26 eV at 300 K. The two states' parabolas cross 1.5 eV up, which is the classical barrier to capture without light. Any error in DD-RSH-CAM's gap passes into these energies. Stiff modes rule the phonons' mean energy, and far softer ones the atoms' motion, so that Huang–Rhys factor can't be trusted. This hybrid's light, as it's calculated here, wasn't checked against measurement.", "The search can miss holes that are trapped on separate anions, and the hybrid was given a further start for them only where its notes say so, on one choice of atoms. So a state with several holes may lie lower than any here, by some tenths of an eV or more, which would move or add levels on the valence band's side."]}, "run_times": ["HSE06 single point, with a search for lower states, in our DFT code, 2 runs (48 atoms): 61 to 95 s each on 8 vCPUs (AMD EPYC, Intel Xeon).", "HSE06 relaxation, with a search for lower states, in our DFT code, 11 runs (48 atoms): 26 to 337 s each on 8 vCPUs (AMD EPYC, Intel Xeon).", "HSE06 band edges of the host in our DFT code (8 atoms): 6 s on 16 vCPUs (AMD EPYC).", "HSE06 relaxation of the host's own cell in our DFT code (8 atoms): 13 s on 8 vCPUs (AMD EPYC).", "HSE06 band edges of the host in our DFT code (8 atoms): 11 s on 8 vCPUs (AMD EPYC).", "DD-RSH-CAM single point, with a search for lower states, in our DFT code, 2 runs (48 atoms): 70 to 362 s each on 8 vCPUs (AMD EPYC, Intel Xeon).", "DD-RSH-CAM relaxation, with a search for lower states, in our DFT code, 10 runs (48 atoms): 40 to 991 s each on 8 vCPUs (AMD EPYC, Intel Xeon).", "DD-RSH-CAM band edges of the host in our DFT code (8 atoms): 5 s on 16 vCPUs (AMD EPYC).", "DD-RSH-CAM relaxation of the host's own cell in our DFT code (8 atoms): 17 s on 8 vCPUs (AMD EPYC).", "DD-RSH-CAM band edges of the host in our DFT code (8 atoms): 25 s on 8 vCPUs (Intel Xeon).", "HSE06 single point of a reference in our DFT code, 2 runs (1 to 4 atoms): 9 to 23 s each on 8 vCPUs (AMD EPYC).", "r²SCAN single point, with a search for lower states, in our DFT code, 5 runs (48 atoms): 26 to 182 s each on 8 vCPUs (AMD EPYC, Intel Xeon).", "r²SCAN single point of a reference in our DFT code, 2 runs (1 to 4 atoms): 6 s each on 8 vCPUs (AMD EPYC)."]}